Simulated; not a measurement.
{"series": "Pb through openings in monolayer 1T-PtSe₂", "what_changes": "the opening", "about": "These values are gathered from the members' own records, and the series may have further members that aren't given here. A pair of members is compared in the methods that have both. The methods disagree on it if two put it in opposite orders, each by more than any stated margin, and it's otherwise too close to tell if one is within that margin. Signs are counted likewise. A percentage is null where the mean size is within the margin. Agreement between methods doesn't show that they're right.", "quantities": [{"quantity": "the barrier for one neutral atom to pass through, from where it lands on the upper face (0 where it falls into the opening; a low one can hide a deep trap, as it leaves out the energy to get away), in eV", "methods_and_checks": ["Plane-wave PAW DFT in our DFT code, on a neutral, free-standing sheet. r²SCAN+rVV10 (in TaS₂ and NbS₂, rev-vdW-DF2) relaxed the minima and paths, which the learned potential PET-MAD-S 1.6 proposed, and the other functionals are single points at its structures. The barriers are unchecked, as we found no measured one for a metal's passage through a known opening. Against related measurements, mostly on supported sheets or bulk crystals, r²SCAN+rVV10 missed two of our marks. Taking a top under the free atom's energy plus 0.3 eV as passable, it gave 4 of 5 reported outcomes (3 of them inferred with DFT's help), but not the only one that was blocked, Au at bilayer silica. For K on graphene it gave a binding 46% (0.46 eV) stronger, and a height just over 7% lower, than those on graphite, against marks of 25% and 7%. It met our marks on 6 bond lengths in graphene's holes (1.2% off on average; 4 are EXAFS fits of N-doped carbon powders) and on adatoms' sites and magnetism (5 of 6 right, but not Co's site). The search can miss a lower path or minimum. A second one, with other random starts and twice the effort, moved 5 of 58 random cases' barriers by over 0.1 eV: one down by 0.4 eV (53%), and four up by 8 to 14%. Another learned potential led DFT to a barrier over 0.1 eV lower in 2 of 27 (by 4 to 5%), and to such a deeper minimum in 1 of 28 (by 7% of its binding). Cells about twice as large moved 10 barriers by 0.05 eV on average (1.5% of their mean, but 45% of the smallest), and their binding energies by up to 7%, though the cases that depend most on the k-mesh weren't among them. In 4 cases VASP, on the same structures, differed by up to 0.02 eV in the barrier (at most 8%) and up to 0.13 eV in the binding energy (29% of that one)."], "members": [{"member": "no defect", "note": "The finer k-mesh moved r²SCAN+rVV10's binding energy from 2.06 to 1.79 eV, so it probably depends on the cell's size too.", "r²SCAN+rVV10": 2.66, "HSE06+rVV10": 2.83, "rev-vdW-DF2": 2.32, "RPBE": 2.15}, {"member": "one Pt vacancy", "note": "In r²SCAN+rVV10 the opening holds the atom 4.3 eV more tightly than the perfect sheet does, so getting away costs more than passing. At the landing from above the guest has pulled one of the sheet's atoms from its place, so the opening has changed.", "r²SCAN+rVV10": 1.09, "HSE06+rVV10": 1.27, "rev-vdW-DF2": 0.99, "RPBE": 1.1}, {"member": "one Se vacancy in the upper face", "note": "In r²SCAN+rVV10 the cell's moment is 2 μB at the upper landing and 0 at the top, so the barrier assumes that the spin changes freely on the way. The finer k-mesh moved r²SCAN+rVV10's binding energy from 3.62 to 3.90 eV, so it probably depends on the cell's size too. The finer k-mesh moved r²SCAN+rVV10's barrier from 2.60 to 2.94 eV, so it probably depends on the cell's size too.", "r²SCAN+rVV10": 2.94, "HSE06+rVV10": 3.02, "rev-vdW-DF2": 2.64, "RPBE": 2.53}, {"member": "two Se vacancies, one in each face and as close as they can be", "note": "In r²SCAN+rVV10 the opening holds the atom 2.6 eV more tightly than the perfect sheet does, so getting away costs more than passing. The finer k-mesh moved r²SCAN+rVV10's binding energy from 3.87 to 4.17 eV, so it probably depends on the cell's size too.", "r²SCAN+rVV10": 1.31, "HSE06+rVV10": 1.28, "rev-vdW-DF2": 1.34, "RPBE": 1.44}], "agreement": {"margin": 0.1, "all methods": {"on_each_member's_sign": {"agree": 4, "disagree": 0}, "on_each_pair's_order": {"agree": 5, "disagree": 0, "too_close_to_tell": 1}}, "HSE06+rVV10 against r²SCAN+rVV10": {"on_each_member's_sign": {"agree": 4, "disagree": 0}, "on_each_pair's_order": {"agree": 5, "disagree": 0, "too_close_to_tell": 1}, "mean_difference": 0.1, "mean_absolute_difference_as_percent_of_the_mean_size": 5.8, "mean_absolute_difference_in_changes_between_members_as_percent_of_their_mean_size": 10.4}, "rev-vdW-DF2 against r²SCAN+rVV10": {"on_each_member's_sign": {"agree": 4, "disagree": 0}, "on_each_pair's_order": {"agree": 6, "disagree": 0}, "mean_difference": -0.178, "mean_absolute_difference_as_percent_of_the_mean_size": 9.6, "mean_absolute_difference_in_changes_between_members_as_percent_of_their_mean_size": 19.0}, "RPBE against r²SCAN+rVV10": {"on_each_member's_sign": {"agree": 4, "disagree": 0}, "on_each_pair's_order": {"agree": 6, "disagree": 0}, "mean_difference": -0.195, "mean_absolute_difference_as_percent_of_the_mean_size": 13.3, "mean_absolute_difference_in_changes_between_members_as_percent_of_their_mean_size": 33.9}}}, {"quantity": "the atom's binding energy in the deepest minimum that was found at the opening with the sheet's atoms in their places, from the free atom (positive where it binds), in eV", "methods_and_checks": ["Plane-wave PAW DFT in our DFT code, on a neutral, free-standing sheet. r²SCAN+rVV10 (in TaS₂ and NbS₂, rev-vdW-DF2) relaxed the minima and paths, which the learned potential PET-MAD-S 1.6 proposed, and the other functionals are single points at its structures. The barriers are unchecked, as we found no measured one for a metal's passage through a known opening. Against related measurements, mostly on supported sheets or bulk crystals, r²SCAN+rVV10 missed two of our marks. Taking a top under the free atom's energy plus 0.3 eV as passable, it gave 4 of 5 reported outcomes (3 of them inferred with DFT's help), but not the only one that was blocked, Au at bilayer silica. For K on graphene it gave a binding 46% (0.46 eV) stronger, and a height just over 7% lower, than those on graphite, against marks of 25% and 7%. It met our marks on 6 bond lengths in graphene's holes (1.2% off on average; 4 are EXAFS fits of N-doped carbon powders) and on adatoms' sites and magnetism (5 of 6 right, but not Co's site). The search can miss a lower path or minimum. A second one, with other random starts and twice the effort, moved 5 of 58 random cases' barriers by over 0.1 eV: one down by 0.4 eV (53%), and four up by 8 to 14%. Another learned potential led DFT to a barrier over 0.1 eV lower in 2 of 27 (by 4 to 5%), and to such a deeper minimum in 1 of 28 (by 7% of its binding). Cells about twice as large moved 10 barriers by 0.05 eV on average (1.5% of their mean, but 45% of the smallest), and their binding energies by up to 7%, though the cases that depend most on the k-mesh weren't among them. In 4 cases VASP, on the same structures, differed by up to 0.02 eV in the barrier (at most 8%) and up to 0.13 eV in the binding energy (29% of that one)."], "members": [{"member": "no defect", "note": "The finer k-mesh moved r²SCAN+rVV10's binding energy from 2.06 to 1.79 eV, so it probably depends on the cell's size too.", "r²SCAN+rVV10": 1.79, "HSE06+rVV10": 1.98, "rev-vdW-DF2": 1.85, "RPBE": 1.1}, {"member": "one Pt vacancy", "note": "At the landing from above the guest has pulled one of the sheet's atoms from its place, so the opening has changed.", "r²SCAN+rVV10": 5.87, "HSE06+rVV10": 6.19, "rev-vdW-DF2": 5.2, "RPBE": 4.28}, {"member": "one Se vacancy in the upper face", "note": "The finer k-mesh moved r²SCAN+rVV10's binding energy from 3.62 to 3.90 eV, so it probably depends on the cell's size too. The finer k-mesh moved r²SCAN+rVV10's barrier from 2.60 to 2.94 eV, so it probably depends on the cell's size too.", "r²SCAN+rVV10": 3.9, "HSE06+rVV10": 4.08, "rev-vdW-DF2": 3.67, "RPBE": 2.76}, {"member": "two Se vacancies, one in each face and as close as they can be", "note": "The finer k-mesh moved r²SCAN+rVV10's binding energy from 3.87 to 4.17 eV, so it probably depends on the cell's size too.", "r²SCAN+rVV10": 4.17, "HSE06+rVV10": 4.32, "rev-vdW-DF2": 4.0, "RPBE": 3.12}], "agreement": {"margin": 0.1, "all methods": {"on_each_member's_sign": {"agree": 4, "disagree": 0}, "on_each_pair's_order": {"agree": 6, "disagree": 0}}, "HSE06+rVV10 against r²SCAN+rVV10": {"on_each_member's_sign": {"agree": 4, "disagree": 0}, "on_each_pair's_order": {"agree": 6, "disagree": 0}, "mean_difference": 0.21, "mean_absolute_difference_as_percent_of_the_mean_size": 5.3, "mean_absolute_difference_in_changes_between_members_as_percent_of_their_mean_size": 4.2}, "rev-vdW-DF2 against r²SCAN+rVV10": {"on_each_member's_sign": {"agree": 4, "disagree": 0}, "on_each_pair's_order": {"agree": 6, "disagree": 0}, "mean_difference": -0.252, "mean_absolute_difference_as_percent_of_the_mean_size": 7.2, "mean_absolute_difference_in_changes_between_members_as_percent_of_their_mean_size": 18.0}, "RPBE against r²SCAN+rVV10": {"on_each_member's_sign": {"agree": 4, "disagree": 0}, "on_each_pair's_order": {"agree": 6, "disagree": 0}, "mean_difference": -1.12, "mean_absolute_difference_as_percent_of_the_mean_size": 28.4, "mean_absolute_difference_in_changes_between_members_as_percent_of_their_mean_size": 22.3}}}]}